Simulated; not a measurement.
{"formula": "HfTiAs2", "space_group": "P-3m1", "property": "orbital make-up of the electronic states", "method": {"name": "r²SCAN, with Löwdin's projections of the states", "program": "our DFT code", "known_error": "In our tests on 61 crystals, our DFT code and VASP agreed within 0.05 eV on a centre and 1 point on a share nine times in ten, but another choice of orbitals often changes a share by 10 to 60% of itself, and typically moves a centre by 0.1 eV, or by 0.3 for an early metal's d and 0.7 for a metal's p."}, "notes": ["Our DFT code projects the states on free atoms' orbitals, made orthogonal by Löwdin's method, and our own script averages over energy, so counts and shares are approximate.", "A shell's centre is the mean energy of the middle 80% of its filled states, over all its element's atoms, and its marks are the means around their 10% and 90% points. Its count includes its share of the bonds, so a formally empty shell has one too.", "Energies are from the Fermi level, and states are counted down to −17 eV. A shell may have gaps between its marks, so its centre is a mean and needn't be a level. Weight in a distant band can pull a mark far out, and the centre too.", "Densities of states are of both spins, and are converged to about 5%, except beside narrow peaks and in dips. Those at the Fermi level are averaged over about 0.1 eV, so beside a steep edge they take in its tail.", "The rest of the states lies in shells that aren't named, such as most elements' outer s, or in no orbital, as between the atoms. Most metals' empty p shells aren't projected on, so their neighbours' counts and shares take in part of that weight.", "These states are calculated without spin–orbit coupling, which would split Hf 5d."], "structure": {"cell": {"a": 3.747, "c": 6.236}, "sites": [["Hf", "1a", 0, 0, 0], ["Ti", "1b", 0, 0, 0.5], ["As", "2d", "1/3", "2/3", 0.262]], "relaxed_in": "r²SCAN", "starting_structure": "a calculated one from the Alexandria database"}, "values": {"filled_shells": {"Hf 5d": {"electrons_per_atom": 3.1, "centre_eV": null, "lower_mark_eV": null, "upper_mark_eV": -0.5}, "Ti 3d": {"electrons_per_atom": 2.9, "centre_eV": -2.43, "lower_mark_eV": -6.2, "upper_mark_eV": -0.2}, "As 4s": {"electrons_per_atom": 1.5, "centre_eV": -11.75, "lower_mark_eV": -12.7, "upper_mark_eV": -10.0}, "As 4p": {"electrons_per_atom": 3.8, "centre_eV": -3.79, "lower_mark_eV": -5.6, "upper_mark_eV": -2.3}}, "states_at_the_fermi_level_per_eV_per_atom": 0.64, "mean_states_per_eV_per_atom_in_ranges_from_the_fermi_level": {"−1.5 to 0 eV": 0.35, "−0.3 to 0 eV": 0.52, "0 to 0.3 eV": 0.74, "0 to 1.5 eV": 1.04}, "shares_at_the_fermi_level_percent": {"Ti 3d": 58, "Hf 5d": 31, "As 4p": 5, "the rest": 5}, "states_at_the_fermi_level_per_eV_per_atom_of_its_element": {"Hf 5d": 0.81, "Ti 3d": 1.5, "As 4s": 0.004, "As 4p": 0.058}}, "ground_state": {"method": "r²SCAN", "program": "our DFT code", "energy_above_hull_meV_per_atom": 22, "magnetic_order": "none"}, "notes_on_the_results": {"notes": ["Part of Hf 5d lies far down, among the s bands, which pull its lower mark down to −9.2 eV, and can pull its centre too, which comes out at −3.36 eV, so neither is given as a value.", "Within 1.5 eV of the Fermi level the density of states, per eV and atom and averaged over about 0.1 eV, is highest (1.69) at +1.00 eV. Within 1.5 eV of the Fermi level it is lowest (0.14) at the lower end of that range.", "The remaining notes are on the crystal's structure and ground state.", "The crystal lies 22 meV per atom above another structure of this formula, one from OQMD in space group P6_3mc."]}, "run_times": {"this_property": ["Our DFT code, r²SCAN single point with density of states (4 atoms, 726 k-points, 4,400-point k-mesh for the density of states): 32 s on 4 vCPUs (Intel Xeon)."]}}